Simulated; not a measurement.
{"formula": "Sr3In4Ge4", "space_group": "Immm", "property": "plasma frequency and Fermi velocity", "method": {"name": "r²SCAN", "program": "The DFT code and BoltzTraP2 26.3.1", "known_error": "In our tests on 28 metals, its plasma frequencies missed the measured ones by 13% in the median and were mostly too high, most of all in the magnets Fe and FeSn, at 1.7 and 2.6 times the measured."}, "notes": ["BoltzTraP2 interpolated the bands from 308 irreducible k-points. The sums over the Fermi surface are at 300 K, without spin–orbit coupling. The plasma frequency is Drude's, unscreened. All electrons are taken to have one mean free path λ, which isn't calculated. Correlations that make electrons heavier are left out."], "values": {"plasma_frequency_eV": 3.39, "rms_fermi_velocity_1e5_m_per_s": 6.16, "resistivity_times_mean_free_path_1e-16_ohm_m2": 29.4, "lowest_plasma_frequency_eV": 2.54, "highest_plasma_frequency_eV": 3.96, "resistivity_times_mean_free_path_along_best_axis_1e-16_ohm_m2": 21.6, "resistivity_times_mean_free_path_along_worst_axis_1e-16_ohm_m2": 49.6}, "structure": {"cell": {"a": 4.913, "b": 7.814, "c": 15.393}, "sites": [["Sr", "2a", 0, 0, 0], ["Sr", "4j", 0.5, 0, 0.38], ["In", "8l", 0, 0.2989, 0.3281], ["Ge", "4h", 0, 0.1715, 0.5], ["Ge", "4i", 0, 0, 0.2146]], "relaxed_in": "r²SCAN", "starting_structure": "a calculated one from the Alexandria database"}, "ground_state": {"method": "r²SCAN", "program": "dft", "energy_above_hull_meV_per_atom": 101, "magnetic_order": "none"}, "notes_on_the_results": {"notes": ["The plasma frequency is 3.96 eV along b, 3.52 along a and 2.54 along c, with a root mean square of 3.39. On their own k-mesh, these sums have 0.31 states per eV and atom at the Fermi level.", "The resistivity times λ is 21.6 × 10⁻¹⁶ Ω m² along b, 28.1 along a and 49.6 along c, with a harmonic mean of 29.4."]}, "run_times": {"this_property": ["r²SCAN single point with band energies, 5 runs (11 atoms, 160 k-points): from 11 s (bands at 51 k-points) to 48 s (bands at 320 k-points) on 16 vCPUs (AMD EPYC), summing to 2.3 min.", "BoltzTraP2, band interpolation and Boltzmann transport, 3 runs (11 atoms, 4 bands): from 5 s (51 irreducible k-points) to 8 s (308 irreducible k-points) on 4 vCPUs (AMD EPYC), summing to 19 s.", "Together these used 39 vCPU-minutes."]}}